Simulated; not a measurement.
{"reaction": "Ti(OMe)3(OEt) → Ti(OMe)2(OEt) + OMe", "what": "Loss of OMe from ethoxotrimethoxotitanium as a radical, in the gas", "ligands": {"OMe": "methoxo", "OEt": "ethoxo"}, "about": "Each species is calculated as one uncharged molecule in vacuum, in its lowest form found, whatever its form in a real solid, liquid or vapour. Molecules are chosen to fill series, and some have never been made.", "series": ["Loss of OMe from M(OMe)3(OEt) as a radical, in the gas", "Loss of X from Ti(OEt)X3 as a radical, in the gas", "Loss of OMe from Ti(OMe)3Z as a radical, in the gas"], "method": {"program": "The DFT code, in Gaussian basis sets, with all electrons and scalar relativity (X2C).", "structures": "Shapes, conformers and spins were searched with the learned potential OrbMol-v2. The lowest few of each spin were then relaxed in PBE0-D3(BJ), which also gave the harmonic vibrations. That used x2c-TZVPPall on C and H, and the energies' basis on other atoms.", "energies": "Single points on those structures, each with a search for lower electronic states, in x2c-TZVPPall (quadruple zeta from K on) with added diffuse functions, and with no counterpoise correction. Open shells are unrestricted, and so is a singlet where that lowers it. Each species has the spin that is lowest in ωB97M-V, which is the main method. ωB97M(2) is a double hybrid. Its second-order term can fail badly for a partly filled d shell, above all in the first row.", "CCSD(T)": "On restricted Hartree–Fock orbitals, in x2c-TZVPPall, plus MP2's change on going to x2c-QZVPPall with added diffuse functions. Hf to Hg instead have cc-pwCVTZ-PP and cc-pwCVQZ-PP, with core potentials. The valence is correlated, with any shells just under it, and the rest is frozen. It isn't extrapolated to a complete basis.", "thermal_terms": "An ideal gas at 1 bar, of rigid rotors with PBE0-D3(BJ)'s unscaled harmonic vibrations. The entropy of modes under about 100 cm⁻¹ is damped by Grimme's formula. Only one conformer counts, so entropies and free energies of floppy molecules are rough. All the methods share these terms, and the spin–orbit shift.", "charges_and_bond_orders": "Intrinsic charges and spin populations come from the DFT code's own form of intrinsic atomic orbitals, and bond orders are Wiberg–Mayer indices in similar orbitals.", "spin_orbit_coupling": "Only degenerate radicals' first-order lowering is counted, from their PBE0 orbitals, or for a free atom from the DFT code's built-in PBE atom."}, "check_against_measurements": "This reaction counts as unchecked, as the check had too few cases like it. On 30 measured transition metals' bond enthalpies (nearly all to F, Cl or methyl, and none of them to Zr or Hf), ωB97M-V is off by a mean of 18 kJ/mol (4.8%), and passes the marks that were set beforehand.", "check_of_the_search": "Of 139 random reactions that were searched again, with 2.5 times the effort and other random starts, 0 of 263 species and 2 of 32 saddles came out over 4 kJ/mol lower. The largest fall in a barrier was 41 kJ/mol (13%). The reaction enthalpies moved by a mean of 0.1 kJ/mol (0.04%). That leaves out 1 whose repeat hadn't ended.", "doubts": ["Some of these results are doubtful; see the notes after them."], "products_less_reactants": {"enthalpy_at_298_K_kJ_per_mol": {"ωB97M-V": 371.6, "PBE0-D3(BJ)": 371.4, "r²SCAN-D4": 393.1, "ωB97M(2)": 391.5, "CCSD(T)": 398.7}, "agreement": "The 5 values agree on its sign. They span 27 kJ/mol, or 7% of ωB97M-V's.", "its_parts_kJ_per_mol": {"ωB97M-V electronic energy": 385.8, "spin–orbit shift": -0.8, "PBE0-D3(BJ) zero-point energy": -15.3, "heating to 298 K": 1.9}, "PBE0-D3(BJ)_entropy_at_298_K_J_per_mol_K": 186, "ωB97M-V_Gibbs_energy_at_1_bar_kJ_per_mol": {"298 K": 316, "500 K": 276, "700 K": 235}, "D3(BJ)_dispersion's_part_of_PBE0's_value_kJ_per_mol": 12.7}, "the_broken_bond_in_PBE0-D3(BJ)": {"ligand": "OMe", "distances_Å": {"Ti–O": 1.799}, "bond_order": 0.94, "relaxed_force_constant_N_per_m": 328, "ligand's_intrinsic_charge_e": -0.38, "ligand's_Bader_charge_e": -0.59, "electronic_energy_to_part_the_unrelaxed_fragments_kJ_per_mol": 430, "their_relaxation_afterwards_kJ_per_mol": {"the rest": -40, "the ligand": -4}}, "ceilings_on_the_rate": {"method": "A rough ceiling, as no path was searched: the equilibrium constant, times the rate at which the two products would rejoin if every collision of hard spheres 5 Å across did so, and at most kT/h. A barrier to rejoining, a change of spin or the need to line up makes the real rate lower, perhaps by powers of ten. It's the forward rate alone, in the high-pressure limit, so a small molecule at a reactor's pressure can be far slower, and a surface far faster. The rates aren't checked against measurements, and an error of 10 kJ/mol changes one 8-fold at 300 °C. The methods share their entropies, whose error can be tenfold too, and isn't in the spread.", "200 °C": {"log10_of_the_rate_per_s": {"ωB97M-V": -21.2, "PBE0-D3(BJ)": -21.1, "r²SCAN-D4": -23.5, "ωB97M(2)": -23.3, "CCSD(T)": -24.1}, "spread_across_methods_in_powers_of_ten": 3.0, "in_ωB97M-V": {"set_by": "the products' parting", "ΔH_kJ_per_mol": 370, "log10_of_the_prefactor_of_exp(−ΔH/RT)_per_s": 19.7}}, "300 °C": {"log10_of_the_rate_per_s": {"ωB97M-V": -13.9, "PBE0-D3(BJ)": -13.9, "r²SCAN-D4": -15.9, "ωB97M(2)": -15.7, "CCSD(T)": -16.4}, "spread_across_methods_in_powers_of_ten": 2.5, "in_ωB97M-V": {"set_by": "the products' parting", "ΔH_kJ_per_mol": 370, "log10_of_the_prefactor_of_exp(−ΔH/RT)_per_s": 19.7}}, "400 °C": {"log10_of_the_rate_per_s": {"ωB97M-V": -8.9, "PBE0-D3(BJ)": -8.8, "r²SCAN-D4": -10.5, "ωB97M(2)": -10.4, "CCSD(T)": -11.0}, "spread_across_methods_in_powers_of_ten": 2.1, "in_ωB97M-V": {"set_by": "the products' parting", "ΔH_kJ_per_mol": 369, "log10_of_the_prefactor_of_exp(−ΔH/RT)_per_s": 19.7}}}, "species": [{"species": "Ti(OMe)3(OEt)", "name": "ethoxotrimethoxotitanium", "formula": "C5H14O4Ti", "spin": "singlet", "starts_relaxed": {"by the learned potential": 48, "by DFT, until clearly higher": 3}, "in_PBE0-D3(BJ)": {"bonds_to_the_centre": [{"ligand": "OMe", "count": 3, "distances_Å": {"Ti–O": 1.793}, "bond_order": 0.97, "relaxed_force_constant_N_per_m": 337, "ligand's_intrinsic_charge_e": -0.37}, {"ligand": "OEt", "count": 1, "distances_Å": {"Ti–O": 1.785}, "bond_order": 0.99, "relaxed_force_constant_N_per_m": 370, "ligand's_intrinsic_charge_e": -0.36}], "angles_degrees": {"O–Ti–O": [107, 109, 110, 111]}, "centre's_charge_e": {"intrinsic": 1.5, "Bader": 2.32}, "dipole_moment_D": 1.9, "highest_filled_level_eV": -7.52, "orbital_gap_eV": 6.87, "zero_point_energy_kJ_per_mol": 512.0, "entropy_at_298_K_J_per_mol_K": 551, "strongest_harmonic_infrared_bands_[cm⁻¹,km/mol]": [[621, 185], [650, 388], [1166, 615], [1189, 1116], [3002, 301]], "atoms_Å": "Ti 0.000 0.000 0.000; C 2.627 0.715 1.318; O 1.419 0.883 0.649; H 3.015 -0.302 1.195; H 2.503 0.911 2.389; H 3.370 1.417 0.927; C -1.633 0.843 -2.396; O -0.587 0.840 -1.478; H -2.606 0.825 -1.892; H -1.574 -0.024 -3.063; H -1.583 1.748 -3.009; C 0.155 -3.037 -0.126; O 0.448 -1.697 -0.353; H 1.032 -3.552 0.279; H -0.671 -3.147 0.586; H -0.127 -3.528 -1.062; C -0.756 0.732 3.424; C -1.832 0.290 2.458; O -1.308 -0.060 1.212; H -1.195 1.003 4.387; H -0.219 1.597 3.032; H -0.035 -0.071 3.590; H -2.567 1.091 2.318; H -2.372 -0.575 2.861"}}, {"species": "Ti(OMe)2(OEt)", "name": "ethoxodimethoxotitanium", "formula": "C4H11O3Ti", "spin": "doublet", "⟨S²⟩_in_ωB97M-V": 0.752, "starts_relaxed": {"by the learned potential": 32, "by DFT, until clearly higher": 3}, "in_PBE0-D3(BJ)": {"bonds_to_the_centre": [{"ligand": "OMe", "count": 2, "distances_Å": {"Ti–O": 1.792}, "bond_order": 0.95, "relaxed_force_constant_N_per_m": 402, "ligand's_intrinsic_charge_e": -0.42}, {"ligand": "OEt", "count": 1, "distances_Å": {"Ti–O": 1.792}, "bond_order": 0.96, "relaxed_force_constant_N_per_m": 388, "ligand's_intrinsic_charge_e": -0.41}], "angles_degrees": {"O–Ti–O": [120]}, "centre's_charge_e": {"intrinsic": 1.25, "Bader": 1.92}, "centre's_intrinsic_spin_population": 1.07, "dipole_moment_D": 0.24, "highest_filled_level_eV": -5.26, "orbital_gap_eV": 4.34, "zero_point_energy_kJ_per_mol": 401.2, "entropy_at_298_K_J_per_mol_K": 504, "strongest_harmonic_infrared_bands_[cm⁻¹,km/mol]": [[619, 296], [1212, 783], [1225, 809], [3005, 316], [3071, 149]], "atoms_Å": "Ti 0.000 0.000 0.000; C 3.061 -0.619 0.566; O 1.734 -0.297 0.339; H 3.316 -1.580 0.106; H 3.262 -0.691 1.640; H 3.722 0.148 0.148; C -1.156 2.929 0.398; O -0.692 1.639 0.205; H -2.099 2.921 0.954; H -1.332 3.423 -0.563; H -0.430 3.525 0.961; C -3.425 -1.583 -0.845; C -2.056 -2.221 -0.939; O -1.052 -1.347 -0.539; H -3.479 -0.698 -1.481; H -4.199 -2.285 -1.164; H -3.637 -1.280 0.182; H -1.860 -2.541 -1.969; H -2.016 -3.120 -0.311"}}, {"species": "OMe", "name": "methoxyl radical", "formula": "CH3O", "smiles": "C[O]", "spin": "doublet", "⟨S²⟩_in_ωB97M-V": 0.754}], "notes_on_the_results": {"doubts": ["ωB97M-V's reaction energy is 27 kJ/mol below CCSD(T)'s 413 (both electronic), so the main value is unsure."]}, "run_times": ["search over shapes, conformers and spins, with the learned potential OrbMol-v2, 3 runs (5 to 24 atoms): 16 to 269 s each on 4 vCPUs (AMD EPYC).", "PBE0-D3(BJ) relaxations and vibrations, in the DFT code, 2 runs (19 to 24 atoms): 540 to 719 s each on 8 vCPUs (AMD EPYC).", "single points in four functionals, with PBE0's charges and bond orders, in the DFT code, 2 runs (19 to 24 atoms): 234 to 392 s each on 8 vCPUs (AMD EPYC).", "PBE0-D3(BJ) relaxations and vibrations, in the DFT code (5 atoms): 26 s on 4 vCPUs (AMD EPYC).", "single points in four functionals, with PBE0's charges and bond orders, in the DFT code (5 atoms): 17 s on 4 vCPUs (AMD EPYC).", "CCSD(T) in a triple-zeta basis, and MP2 in a quadruple-zeta one, in the DFT code (24 atoms): 30 s on one H100.", "CCSD(T) in a triple-zeta basis, and MP2 in a quadruple-zeta one, in the DFT code (19 atoms): 67 s on one H200.", "CCSD(T) in a triple-zeta basis, and MP2 in a quadruple-zeta one, in the DFT code (5 atoms): 16 s on 4 vCPUs (AMD EPYC).", "PBE0-D3(BJ) single points of the two unrelaxed fragments, in the DFT code (19 atoms): 19 s on 8 vCPUs (AMD EPYC)."]}